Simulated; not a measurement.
{"material": "amorphous Hf₃₈Zr₃₆Ta₂₆ oxide", "family": "amorphous high-κ oxides", "design": {"base": "Zr", "second": "Ta", "second_percent": 26, "third": "Hf", "third_percent": 38, "fourth": null, "fourth_percent": 0, "nitrogen": 0}, "nominal_atomic_percent": {"Hf": 12.14, "O": 68.05, "Ta": 8.31, "Zr": 11.5}, "method": "One cell of this glass, which learned potentials quenched from the melt and DFT then relaxed. One cell's values scatter about the glass's. Springs kept the hot anions from pairing. So fast a quench leaves more disorder than a real glass has, and the composition may really crystallise or unmix. VASP then calculated the cells in r²SCAN+rVV10 at one k-point, without spin. A cell counts as relaxed if no force is over 0.15 eV/Å. A learned potential proposes how the ions follow a strain or a field, and directions in which it slides are pinned. That can leave one cell's modulus a fifth too high. The moduli are Voigt's averages, an upper bound. Neighbours are counted within 1.32 times the cation's usual distance to its three nearest anions, and their means are over the cations. The mean bond length averages each kind of bond's median. The formation energy is from the elements' crystals and molecules, whose runs had their own cutoff and k-meshes, with no correction. The electrons' responses are plain r²SCAN's. The spectrum is of independent electrons on a finer mesh, with the empty bands raised by HSE06's shift. Tauc's line is fitted where α is 30,000 to 200,000 per cm, and no gap is given where it ends well below the cells' lowest transitions. The index is at 633 nm, from ε∞ in a finite field, with that spectrum's dispersion.", "check_against_measurements": {"summary": "Against measurements on dense films and bulk glasses of oxides and oxynitrides, this method's mean error, and its root-mean-square error in a change, were: density 1% low and 5% (45 cases); Young's modulus 18% low and 21% (29 cases); index 1% high and 3% (34 cases); dielectric constant κ 3% low and 37% (76 cases); Tauc gap 13% low and 23% (31 cases, and 1 with no value). Over amorphous materials of all sorts, they were 1% high and 2% for 50 bond lengths, and 1% high and 13% for 53 coordination numbers. No formation energy or thermal conductivity was compared.", "properties": {"density": {"bar": "met", "least_change_taken_as_resolved": "12%"}, "Young's modulus": {"bar": "missed, with an error in a change of 21% (23% among films), against a bar of 11% and 64% for predicting no change", "least_change_taken_as_resolved": "26%"}, "refractive index": {"bar": "missed, with an error in a change of 4.1% among films, against a bar of 3.5% and 19% for predicting no change", "least_change_taken_as_resolved": "7%"}, "dielectric constant κ": {"bar": "missed, with an error in a change of 37% (45% among films), against a bar of 15% and 90% for predicting no change", "least_change_taken_as_resolved": "57%"}, "Tauc gap": {"bar": "missed, with an error in a change of 23%, against a bar of 9% and 39% for predicting no change", "least_change_taken_as_resolved": "26%"}, "mean bond length": {"bar": "missed, with an error in a change of 2.7% among films, against a bar of 2% and 22% for predicting no change", "least_change_taken_as_resolved": "4%"}, "mean coordination number": {"bar": "missed, with an error in a change of 13% (15% among films), against a bar of 10% and 69% for predicting no change", "least_change_taken_as_resolved": "17%"}}}, "known_limit": "In the comparison with measurements, five of nine films with much La or Zr had a calculated κ of 1.6 to 1.8 times the measured one, though two of LaLuO₃ had a third too little. So a rise in κ that comes from adding either may not be real.", "atoms_in_the_cell": {"Hf": 12, "O": 66, "Ta": 8, "Zr": 11}, "density_g_per_cm3": 7.763, "youngs_modulus_gpa": 144.085, "mean_coordination": 6.258, "mean_bond_length_angstrom": 2.078, "formation_energy_ev_per_atom": -3.525, "static_dielectric_constant": 19.92, "refractive_index": 2.15, "tauc_gap_ev": 4.978, "bulk_modulus_gpa": 137.482, "shear_modulus_gpa": 54.358, "electronic_dielectric_constant": 4.464, "hse06_gap_between_levels_at_gamma_ev": 4.843, "failures": [], "structure_from_the_learned_potential": {"cubic_cell_side_angstrom": 10.659, "positions_angstrom": {"Hf": [[8.161, 7.284, 6.547], [3.917, 10.069, 1.115], [2.019, 9.213, 6.227], [8.964, 8.454, 1.457], [0.815, 6.154, 1.003], [6.223, 7.732, 10.273], [9.858, 3.033, 2.431], [2.537, 3.155, 2.492], [8.974, 10.468, 4.144], [1.329, 10.646, 2.868], [4.07, 6.371, 2.017], [1.002, 2.045, 5.676]], "O": [[0.066, 5.235, 9.914], [5.66, 9.553, 9.38], [5.863, 5.434, 2.663], [7.591, 5.301, 6.487], [3.389, 4.865, 3.228], [4.126, 1.968, 8.765], [10.14, 9.806, 2.421], [9.001, 0.336, 9.054], [7.738, 9.109, 3.001], [2.752, 6.045, 0.41], [2.921, 0.146, 10.179], [2.519, 10.41, 4.611], [7.786, 4.614, 10.106], [10.459, 3.372, 4.569], [2.558, 2.272, 7.001], [4.847, 8.225, 1.079], [9.596, 5.941, 4.994], [0.794, 8.408, 4.739], [0.166, 0.553, 4.507], [3.398, 7.805, 6.321], [10.033, 6.879, 2.389], [0.242, 3.414, 7.03], [9.821, 5.983, 7.446], [9.513, 2.884, 0.501], [8.698, 3.599, 7.924], [2.635, 2.355, 4.444], [1.058, 2.112, 9.387], [0.587, 8.618, 7.553], [5.362, 5.856, 0.29], [7.683, 9.363, 0.127], [9.004, 0.946, 6.153], [1.9, 6.834, 2.682], [4.932, 1.717, 5.845], [7.998, 3.322, 5.153], [6.484, 3.134, 1.272], [2.271, 9.284, 1.778], [4.855, 9.908, 5.418], [6.728, 0.071, 7.57], [4.501, 7.359, 3.839], [7.013, 0.453, 4.477], [1.576, 5.667, 5.12], [3.228, 10.161, 7.587], [0.907, 0.405, 7.141], [3.349, 5.127, 7.23], [5.086, 4.692, 5.39], [8.928, 8.305, 8.205], [5.677, 0.729, 0.576], [7.014, 6.57, 8.546], [5.163, 10.262, 2.952], [0.809, 4.391, 2.01], [1.786, 6.779, 8.739], [6.351, 8.166, 6.362], [0.844, 1.863, 2.252], [3.193, 0.987, 2.396], [8.584, 1.463, 2.77], [10.398, 7.723, 10.587], [4.616, 7.505, 8.797], [7.234, 6.921, 4.502], [5.234, 2.238, 3.397], [7.664, 6.891, 0.926], [6.333, 3.18, 7.224], [8.926, 9.024, 5.657], [8.307, 4.556, 2.65], [5.132, 4.335, 8.954], [6.923, 2.06, 9.485], [3.536, 3.247, 0.784]], "Ta": [[10.629, 7.124, 8.724], [7.11, 5.003, 1.235], [9.499, 4.292, 6.083], [2.399, 1.054, 8.609], [7.06, 4.654, 8.361], [0.503, 6.758, 4.022], [7.155, 0.236, 9.493], [4.176, 0.809, 4.32]], "Zr": [[5.105, 2.664, 10.44], [6.05, 8.657, 4.25], [7.089, 1.615, 6.167], [4.313, 3.327, 7.05], [6.571, 1.252, 2.421], [3.529, 6.011, 5.242], [3.587, 5.933, 9.153], [5.003, 9.159, 7.447], [6.862, 4.993, 4.428], [10.151, 3.376, 9.41], [9.672, 10.092, 7.391]]}}, "structure_relaxed_by_dft": {"cubic_cell_side_angstrom": 10.651, "positions_angstrom": {"Hf": [[8.161, 7.277, 6.534], [3.909, 10.047, 1.118], [2.013, 9.197, 6.221], [8.96, 8.45, 1.447], [0.816, 6.158, 1.002], [6.226, 7.724, 10.262], [9.85, 3.027, 2.441], [2.521, 3.16, 2.498], [8.971, 10.452, 4.129], [1.328, 10.63, 2.879], [4.071, 6.368, 2.017], [1.004, 2.036, 5.681]], "O": [[0.069, 5.245, 9.902], [5.67, 9.538, 9.371], [5.86, 5.43, 2.665], [7.58, 5.292, 6.481], [3.387, 4.863, 3.235], [4.12, 1.964, 8.766], [10.134, 9.796, 2.42], [9.013, 0.357, 9.051], [7.731, 9.104, 2.988], [2.751, 6.056, 0.413], [2.913, 0.112, 10.164], [2.515, 10.428, 4.633], [7.792, 4.601, 10.093], [10.454, 3.361, 4.57], [2.559, 2.261, 6.994], [4.861, 8.21, 1.089], [9.579, 5.943, 4.993], [0.8, 8.432, 4.702], [0.166, 0.547, 4.509], [3.4, 7.803, 6.322], [10.023, 6.877, 2.386], [0.25, 3.413, 7.035], [9.806, 5.973, 7.44], [9.522, 2.894, 0.507], [8.689, 3.595, 7.901], [2.636, 2.358, 4.438], [1.067, 2.125, 9.388], [0.573, 8.608, 7.528], [5.367, 5.841, 0.292], [7.688, 9.366, 0.123], [9.001, 0.953, 6.136], [1.907, 6.826, 2.682], [4.928, 1.708, 5.846], [7.981, 3.316, 5.14], [6.482, 3.128, 1.267], [2.271, 9.258, 1.791], [4.851, 9.897, 5.409], [6.745, 0.077, 7.558], [4.49, 7.362, 3.835], [7.009, 0.437, 4.464], [1.569, 5.674, 5.121], [3.226, 10.157, 7.567], [0.897, 0.405, 7.148], [3.338, 5.118, 7.218], [5.083, 4.676, 5.387], [8.917, 8.298, 8.205], [5.634, 0.734, 0.57], [6.999, 6.564, 8.553], [5.158, 10.252, 2.943], [0.802, 4.4, 2.031], [1.789, 6.798, 8.731], [6.356, 8.168, 6.362], [0.843, 1.86, 2.265], [3.191, 0.981, 2.395], [8.58, 1.458, 2.769], [10.392, 7.731, 10.588], [4.605, 7.503, 8.804], [7.226, 6.918, 4.51], [5.244, 2.239, 3.394], [7.67, 6.884, 0.916], [6.33, 3.167, 7.226], [8.924, 9.013, 5.65], [8.307, 4.551, 2.644], [5.122, 4.338, 8.942], [6.921, 2.064, 9.487], [3.52, 3.267, 0.788]], "Ta": [[10.61, 7.124, 8.719], [7.103, 4.997, 1.229], [9.498, 4.291, 6.083], [2.396, 1.043, 8.601], [7.047, 4.646, 8.352], [0.502, 6.761, 4.013], [7.157, 0.237, 9.477], [4.176, 0.803, 4.318]], "Zr": [[5.086, 2.662, 10.438], [6.05, 8.652, 4.245], [7.086, 1.622, 6.148], [4.308, 3.32, 7.041], [6.567, 1.243, 2.409], [3.529, 6.002, 5.235], [3.569, 5.929, 9.148], [4.99, 9.134, 7.444], [6.859, 4.98, 4.42], [10.143, 3.372, 9.396], [9.656, 10.091, 7.382]]}}, "run_times": ["melt and quench on the learned potential PET-MAD-S 1.6 (with VASP's single points, to correct its pressure), 6 runs (97 to 100 atoms): 5,055 to 9,411 s each on 4 vCPUs (AMD EPYC).", "r²SCAN+rVV10 relaxation in VASP, 6 runs (97 to 100 atoms): 232 to 2,013 s each on 16 vCPUs (AMD EPYC, Intel Xeon).", "r²SCAN response to a field in VASP, 4 runs (97 to 100 atoms): 1,619 to 1,820 s each on 16 vCPUs (AMD EPYC).", "r²SCAN+rVV10 force constants in VASP, 4 runs (97 to 100 atoms): 582 to 664 s each on 16 vCPUs (AMD EPYC, Intel Xeon).", "r²SCAN+rVV10 elastic constants in VASP, 6 runs (97 to 100 atoms): 553 to 1,333 s each on 16 vCPUs (AMD EPYC).", "HSE06 levels in VASP, 4 runs (97 to 100 atoms): 284 to 417 s each on 16 vCPUs (AMD EPYC).", "r²SCAN optical spectrum in VASP, 4 runs (97 to 100 atoms): 397 to 1,134 s each on 16 vCPUs (AMD EPYC)."]}